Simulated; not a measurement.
{"formula": "Ag2GaAl3", "space_group": "P6_3/mmc", "property": "orbital make-up of the electronic states", "method": {"name": "r²SCAN, with Löwdin's projections of the states", "program": "our DFT code", "known_error": "In our tests on 61 crystals, our DFT code and VASP agreed within 0.05 eV on a centre and 1 point on a share nine times in ten, but another choice of orbitals often changes a share by 10 to 60% of itself, and typically moves a centre by 0.1 eV, or by 0.3 for an early metal's d and 0.7 for a metal's p."}, "notes": ["Our DFT code projects the states on free atoms' orbitals, made orthogonal by Löwdin's method, and our own script averages over energy, so counts and shares are approximate.", "A shell's centre is the mean energy of the middle 80% of its filled states, over all its element's atoms, and its marks are the means around their 10% and 90% points. Its count includes its share of the bonds, so a formally empty shell has one too.", "Energies are from the Fermi level, and states are counted down to −12 eV, or −17 for Ga 4s, Ga 4p and Al 3p. A shell may have gaps between its marks, so its centre is a mean and needn't be a level. Weight in a distant band can pull a mark far out, and the centre too.", "Densities of states are of both spins, and are converged to about 5%, except beside narrow peaks and in dips. Those at the Fermi level are averaged over about 0.1 eV, so beside a steep edge they take in its tail.", "The rest of the states lies in shells that aren't named, such as most elements' outer s, or in no orbital, as between the atoms. Most metals' empty p shells aren't projected on, so their neighbours' counts and shares take in part of that weight."], "values": {"filled_shells": {"Ag 4d": {"electrons_per_atom": 9.8, "centre_eV": -5.8, "lower_mark_eV": -7.0, "upper_mark_eV": -4.4}, "Ga 4s": {"electrons_per_atom": 1.1, "centre_eV": -5.66, "lower_mark_eV": -10.7, "upper_mark_eV": -1.0}, "Ga 4p": {"electrons_per_atom": 2.0, "centre_eV": -4.48, "lower_mark_eV": -9.5, "upper_mark_eV": -0.8}, "Al 3p": {"electrons_per_atom": 2.2, "centre_eV": -4.25, "lower_mark_eV": -8.4, "upper_mark_eV": -0.8}}, "states_at_the_fermi_level_per_eV_per_atom": 0.26, "mean_states_per_eV_per_atom_in_ranges_from_the_fermi_level": {"−1.5 to 0 eV": 0.32, "−0.3 to 0 eV": 0.32, "0 to 0.3 eV": 0.27, "0 to 1.5 eV": 0.31}, "shares_at_the_fermi_level_percent": {"Al 3p": 41, "Ga 4p": 12, "Ga 4s": 6, "Ag 4d": 6, "the rest": 34}, "states_at_the_fermi_level_per_eV_per_atom_of_its_element": {"Ag 4d": 0.047, "Ga 4s": 0.1, "Ga 4p": 0.19, "Al 3p": 0.22}}, "structure": {"cell": {"a": 2.96, "c": 26.093}, "sites": [["Ag", "4f", "1/3", "2/3", 0.0838], ["Ga", "2b", 0, 0, 0.25], ["Al", "2a", 0, 0, 0], ["Al", "4f", "1/3", "2/3", 0.6671]], "relaxed_in": "r²SCAN", "starting_structure": "a calculated one from the Alexandria database"}, "ground_state": {"method": "r²SCAN", "program": "our DFT code", "energy_above_hull_meV_per_atom": 47, "magnetic_order": "none"}, "notes_on_the_results": {"notes": ["Within 1.5 eV of the Fermi level the density of states, per eV and atom and averaged over about 0.1 eV, is highest (0.39) at −0.80 eV. Within 1.5 eV of the Fermi level it is lowest (0.26) at +0.05 eV."]}, "run_times": {"this_property": ["Our DFT code, r²SCAN single point with density of states (12 atoms, 588 k-points, 1,875-point k-mesh for the density of states): 14 s on 16 vCPUs (AMD EPYC)."]}}